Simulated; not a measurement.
{"formula": "PbCN2", "space_group": "Pnma", "property": "Bader charges", "method": {"name": "r²SCAN+rVV10, with Bader's analysis of the density", "program": "our DFT code", "known_error": "In our tests on over 100 crystals, our DFT code's and VASP's mean charges of an element differed by 0.01 e in the median, and by about 0.3 e at most, in perchlorates, where our DFT code's match a calculation with all the electrons."}, "notes": ["A Bader charge is not an oxidation state: in a salt it's usually smaller, and in an alloy it also counts how the atoms share the space.", "Our own script averages the atoms' charges, and gives any maximum of the density on a bond between two like atoms of a non-metal or metalloid to those atoms.", "The values leave out spin–orbit coupling.", "The remaining notes are on the crystal's structure and ground state.", "With spin–orbit coupling a gap in r²SCAN+rVV10 is usually too narrow, so it needn't be nearer the real one than the gap without."], "caution": "The crystal's structure or ground state is in some doubt; see the notes after the results.", "values": {"mean_charges_e": {"Pb": 1.33, "C": 1.73, "N": -1.53}, "mean_basin_volumes_Å3": {"Pb": 22.9, "C": 6.8, "N": 16.2}}, "structure": {"cell": {"a": 5.535, "b": 3.83, "c": 11.714}, "sites": [["Pb", "4c", 0.1097, 0.25, 0.1378], ["C", "4c", 0.3814, 0.25, 0.9005], ["N", "4c", 0.0812, 0.25, 0.6425], ["N", "4c", 0.1723, 0.25, 0.9392]], "relaxed_in": "r²SCAN+rVV10", "starting_structure": "a calculated one from the Materials Project"}, "ground_state": {"method": "r²SCAN+rVV10", "program": "our DFT code", "energy_above_hull_meV_per_atom": 53, "magnetic_order": "none"}, "notes_on_the_results": {"notes": ["The remaining notes are on the crystal's structure and ground state.", "Spin–orbit coupling narrows the gap in r²SCAN+rVV10 little, if at all. In our tests on such compounds of Pb, Bi or Po, that gap was typically 20 to 30% narrower than HSE06's, which may itself be too wide."]}, "run_times": {"this_property": ["Our DFT code, r²SCAN+rVV10 single point with Bader charges (16 atoms, 160 k-points): 22 s on 4 vCPUs (AMD EPYC)."]}}